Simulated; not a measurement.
{"formula": "Hf5Fe4Pt", "space_group": "P4/mmm", "property": "Bader charges", "method": {"name": "r²SCAN, with Bader's analysis of the density", "program": "our DFT code", "known_error": "In our tests on over 100 crystals, our DFT code's and VASP's mean charges of an element differed by 0.01 e in the median, and by about 0.3 e at most, in perchlorates, where our DFT code's match a calculation with all the electrons."}, "notes": ["Sites are numbered by element in the order of the structure's list, and are given only where an element's atoms differ by 0.05 e or more.", "A Bader charge is not an oxidation state: in a salt it's usually smaller, and in an alloy it also counts how the atoms share the space.", "Our own script averages the atoms' charges, and gives any maximum of the density on a bond between two like atoms of a non-metal or metalloid to those atoms.", "Electrons between the atoms, as in an electride, count as an atom's unless the density has a maximum there.", "The values leave out spin–orbit coupling.", "The remaining notes are on the crystal's structure and ground state.", "r²SCAN puts the magnetic metals Cr, Fe and Co too low in energy beside many of their compounds, so one that has been made can seem unstable, most of all where that element is among its competing phases.", "r²SCAN can give a metal moments that are too large, or that the real one lacks, and can choose the wrong order."], "caution": "The crystal's structure or ground state is in some doubt; see the notes after the results.", "values": {"mean_charges_e": {"Hf": 1.35, "Fe": -1.26, "Pt": -1.7}, "charges_of_unlike_sites_e": {"Hf1": 1.26, "Hf2": 1.27, "Hf3": 1.47, "Fe1": -1.3, "Fe2": -1.23}, "mean_basin_volumes_Å3": {"Hf": 13.9, "Fe": 17.3, "Pt": 22.4}}, "structure": {"cell": {"a": 3.179, "c": 15.963}, "sites": [["Hf", "1a", 0, 0, 0], ["Hf", "2g", 0, 0, 0.1952], ["Hf", "2g", 0, 0, 0.3909], ["Fe", "2h", 0.5, 0.5, 0.0989], ["Fe", "2h", 0.5, 0.5, 0.2985], ["Pt", "1d", 0.5, 0.5, 0.5]], "relaxed_in": "r²SCAN", "starting_structure": "a calculated one from the Alexandria database"}, "ground_state": {"method": "r²SCAN", "program": "our DFT code", "energy_above_hull_meV_per_atom": 87, "magnetic_order": "antiferromagnetic"}, "notes_on_the_results": {"notes": ["The remaining notes are on the crystal's structure and ground state.", "In its magnetic order, a distortion strains the crystal by up to 0.9%, which is averaged out in the structure that is given."]}, "run_times": {"this_property": ["Our DFT code, r²SCAN single point with Bader charges (20 atoms, 256 k-points, spin-polarised): 2.9 min on 16 vCPUs (Intel Xeon)."]}}